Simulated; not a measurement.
{"property": "capture of carriers at a defect's level", "host": "monoclinic HfO₂", "formula": "HfO2", "space_group": "P2_1/c", "defect": "Ca on a site of Hf next to Zr on a site of Hf", "symbol": "Ca_Hf–Zr_Hf", "level": "(0/-1)", "series": ["Capture at the levels of Ca_Hf–Zr_Hf in monoclinic HfO₂", "Capture at the (0/-1) level of Ca_Hf in monoclinic HfO₂, alone and with a neighbouring defect", "Capture at the (0/-1) level of Zr_Hf in monoclinic HfO₂, alone and with a neighbouring defect"], "method": "Every value is calculated by DFT, and not measured, in our plane-wave PAW DFT code. Each is under its method's name: the screened hybrid HSE06; DD-r²SCAN, which is r²SCAN with a share of 1/ε∞ = 0.22 of unscreened exact exchange; the middle-range hybrid HISS; or plain r²SCAN, whose gap is too narrow. The cell has 144 sites, on r²SCAN's lattice, with one mean-value k-point and smooth cutoffs centred on 510 eV (HSE06 and HISS) and 540 eV (DD-r²SCAN and r²SCAN). Each charge's start came from a search of many sites, shapes and spins in r²SCAN and HSE06, on an earlier build. HSE06 relaxed those starts. To find two states that a downhill path joins, one charge's structure is then given the other charge and relaxed. Each method relaxed both states at those spins, and followed each along the line through the minima, with closed shells kept unpolarised. Lower electronic states were searched for at both minima's structures, and not at the other points. The points take a looser SCF tolerance than the default, which moved a test's energy by under 0.2 meV. Where the carrier leaves its orbital on the defect, the difference of the two curves is extended as a straight line. Levels have Kumagai and Oba's correction (Phys. Rev. B 89, 195205), and count from that method's own band edges. The ions beyond the cell are added, as a second vibration that a point charge displaces, to the relaxation energies, Huang–Rhys factors, light, barriers and cross-sections. Cross-sections follow Alkauskas, Yan and Van de Walle (Phys. Rev. B 90, 075202), on each method's anharmonic curves. All take HSE06's electron–phonon coupling with the bands within 26 meV of the edge, uncorrected for the cell's charge, and a point charge's Sommerfeld factor at HSE06's harmonic mean mass. That analysis is by our own code. There is no spin–orbit coupling, dispersion term, vibrational entropy or narrowing of the gap by vibrations.", "lab_check": {"result": "This kind missed most of the marks that were set before it was compared with measurements. Only its levels passed. The figures are HSE06's, mostly for Si, Ge and GaN, and no gate oxide or silicon nitride was checked.", "levels": "Passed in HSE06 and DD-r²SCAN, and missed in the other two. 55 of 57 were found, and missed by 0.13 eV on average (10% of the gap), and by up to 0.67. DD-r²SCAN's missed by 0.13, HISS's by 0.18 and r²SCAN's by 0.28. Differences within a host missed by 0.14 eV, which is 90% of their mean size, though those over 0.2 eV had the right sign in 93% of pairs. The only three in oxides (Ga₂O₃ and ZnO) were all about 0.4 eV too shallow (34 to 71% of their depth). HSE06's gaps of GaN and AlN are 8% too narrow, and the other hybrids' 5 to 16% too wide. Oxides' gaps may be further off.", "relaxation_energies": "Missed. 20 were too large by 0.17 eV on average (53% of the measured mean), as an offset and not a factor, and the other hybrids' were larger still. In GaN about 0.07 eV of that comes from how the measured ones are defined. Changes within a host were good to 28%, and those over 0.1 eV had the right sign in 96% of pairs. Ten phonon energies were 37% too low, largely as they leave out the ions beyond the cell.", "light": "Missed. All 16 energies were too low, by 0.45 eV on average (17%; DD-r²SCAN's missed by 12% and HISS's by 11%) and by up to 1.3 in ZnO, though changes over 0.2 eV within a host all had the right sign. Ten widths in GaN were within 11% on average, but their order was unreliable.", "cross_sections": "Missed badly. 30 of 44 got a value. The 16 that release under three times their relaxation energy were off by a median factor of 10, and by up to 10⁵. The other 14 were off by a median factor of about 6,000, and by up to 10¹⁰ or more, nearly all too low, as were all 7 at attractive centres.", "barriers": "Missed. The cross-sections' own had a value for only 11, which missed by 0.02 eV on average, or as much as their size. Of the 16 classical barriers on the curves, 8 were under 0.1 eV, and the rest were 0.12 to 2.3 eV. So a high barrier or a small cross-section here doesn't show that the real capture is slow."}, "known_error": "A random sample, of 69 levels of 25 defects, was repeated in HSE06 in a cell about twice as large, at one k-point. In gaps over 2 eV the levels moved by 0.3% of the gap on average, the relaxation energies by 1.5% of their mean and the barriers by 5% of theirs. In narrower gaps those were 1.3%, 7% and 27%, the last mostly in a few cases. Cross-sections typically moved under twofold, but at worst by over 10⁵ (in Ge). By the later, fuller set of those repeats, about one in nine distances between the minima, and one in seven Huang–Rhys factors, moved by 10% or more. Searching 26 crossings in all coordinates changed their barriers by about 20% of their mean, and lowered 5 by over 0.1 eV. In a small cell, VASP's HSE06 repeated 172 sums of the two relaxation energies to 0.3% of their mean in the wider gaps, and to 0.5% in the narrower. In one more it ended in another electronic state, and was 55% higher. A barrier that rests on an extended curve is rough. Searching 61 defects again, with three times the random moves, found a lower state at 7 of their 183 stable charges (4%).", "definitions": "Q is the mass-weighted distance along the straight line from the higher charge's minimum (x = 0) to the lower's (x = 1). A charge's relaxation energy is its energy at the other's structure above its own minimum. Its phonon energy is from the cell's curvature along Q about that minimum, and its Huang–Rhys factor counts the phonons in its relaxation. A barrier on the curves is the least classical energy at which the two states meet, with the carrier at its band's edge. Tunnelling or a crossing off the line can make a real activation energy far lower, and a repulsive centre's field adds to it. Marcus's is (released − λ)²/4λ, for the mean relaxation energy λ, where the two are within twofold. A capture is inverted if it releases more than the final charge's relaxation energy. Light's energies are vertical ones, between the level and that band's edge. They're given where they lie in the gap and both charges keep the carrier on the defect, and don't show that it glows. A width is at half height, for a Gaussian. It takes one vibration along the line for all those in the cell, and so is narrower than they would give wherever soft and stiff ones both take part. A cross-section is for direct capture by many phonons alone, into one final structure, and is the coefficient over √(3kT/m), with the density-of-states mass. It leaves out capture through excited or hydrogen-like states, other vibrations, Auger capture and light, so a real one can be far larger. The carrier is taken to be in its band, though many oxides trap holes by themselves. A host's atom between the sites, with an empty site beside it, has sometimes just swung aside by about 1 Å, with its bonds whole. A small v is a vacancy.", "notes_with_values_in_HSE06_unless_they_name_another_method": ["In this host HSE06 traps a hole with no defect, about 0.11 eV from its band's edge. So a defect binds one only by as much as its level is deeper than that.", "Some of these results are doubtful; see the notes after them."], "band_gap_eV": {"HSE06": 5.72, "DD-r²SCAN": 6.58, "HISS": 6.58, "r²SCAN": 4.59}, "level_above_valence_band_eV": {"HSE06": 1.58, "DD-r²SCAN": 1.76, "HISS": 2.05, "r²SCAN": 0.54}, "distance_between_the_minima_u½Å": {"HSE06": 7.35, "DD-r²SCAN": 7.35, "HISS": 7.07, "r²SCAN": 7.75}, "longest_move_of_an_atom_Å": {"HSE06": 1.3, "DD-r²SCAN": 1.31, "HISS": 1.23, "r²SCAN": 1.37}, "part_of_each_relaxation_energy_from_ions_beyond_the_cell_eV": 0.28, "states": [{"charge": 0, "net_spin_μB": 0, "structure_in_HSE06": "One O lies between the sites, with 1 O at 1.44 Å, 1 Hf at 2.25 Å, 1 Ca at 2.29 Å and 1 Zr at 2.54 Å. One Ca lies on a 7-fold site of Hf, with 7 O at 2.20 to 2.37 Å. One Zr lies on a 7-fold site of Hf, with 8 O at 2.07 to 2.54 Å. A 3-fold site of O is empty, 1.32 Å from the O, 2.16 Å from the Ca and 3.72 Å from the Zr.", "relaxation_is_a_rough_one_from_an_extended_curve_in": "HSE06, DD-r²SCAN, HISS and r²SCAN", "relaxation_energy_eV": {"HSE06": 2.76, "DD-r²SCAN": 2.94, "HISS": 3.78, "r²SCAN": 1.96}, "phonon_energy_meV": {"HSE06": 66, "DD-r²SCAN": 65, "HISS": 76, "r²SCAN": 57}, "Huang_Rhys_factor": {"HSE06": 41.0, "DD-r²SCAN": 45.0, "HISS": 49.0, "r²SCAN": 33.0}}, {"charge": -1, "net_spin_μB": 1, "structure_in_HSE06": "One Ca lies on a 7-fold site of Hf, with 7 O at 2.19 to 2.40 Å. One Zr lies on a 7-fold site of Hf, with 7 O at 1.97 to 2.28 Å. Those two atoms are 3.44 Å apart.", "relaxation_energy_eV": {"HSE06": 4.14, "DD-r²SCAN": 4.46, "HISS": 4.56, "r²SCAN": 4.08}, "phonon_energy_meV": {"HSE06": 36, "DD-r²SCAN": 36, "HISS": 37, "r²SCAN": 41}, "Huang_Rhys_factor": {"HSE06": 110.0, "DD-r²SCAN": 120.0, "HISS": 120.0, "r²SCAN": 96.0}}], "electron_capture": {"reaction": "Ca_Hf–Zr_Hf(0) + e⁻ → Ca_Hf–Zr_Hf(-1)", "centre": "neutral", "energy_released_eV": {"HSE06": 4.14, "DD-r²SCAN": 4.82, "HISS": 4.53, "r²SCAN": 4.04}, "barrier_rests_on_an_extended_curve_in": "r²SCAN", "barrier_on_the_curves_eV": {"HSE06": "not found, as too few points count", "DD-r²SCAN": "not found, as too few points count", "HISS": "not found, as too few points count", "r²SCAN": 0.0}, "Marcus's_barrier_eV": {"HSE06": 0.03, "DD-r²SCAN": 0.08, "HISS": 0.01}, "emitted_light_eV": {"DD-r²SCAN": 0.36}, "no_cross_section": "The curves give none."}, "hole_capture": {"reaction": "Ca_Hf–Zr_Hf(-1) + h⁺ → Ca_Hf–Zr_Hf(0)", "centre": "attractive", "energy_released_eV": {"HSE06": 1.58, "DD-r²SCAN": 1.76, "HISS": 2.05, "r²SCAN": 0.54}, "barrier_rests_on_an_extended_curve_in": "HISS", "Marcus's_barrier_eV": {"HSE06": 0.25, "DD-r²SCAN": 0.26, "HISS": 0.27}, "absorbed_light_that_frees_the_carrier_eV": {"HSE06": 5.72, "DD-r²SCAN": 6.22}, "doubts_on_the_cross_section": "The coupling was taken at a minimum beyond the stretch over which the curves follow one orbital, so it may be another orbital's. An attractive centre often captures much faster through its hydrogen-like states.", "direct_multiphonon_cross_section_at_300_K_cm²": {"HSE06": "under 1e-24", "DD-r²SCAN": "under 1e-24", "HISS": "under 1e-24", "r²SCAN": "under 1e-24"}, "in_HSE06": {"coupling_eV_per_u½Å": 0.028, "coupling_taken_at": "Ca_Hf–Zr_Hf(0)", "Sommerfeld_factor_at_300_K": 15.0}}, "agreement_between_methods": {"the_level_lies": {"in the gap's lower half": "HSE06, DD-r²SCAN, HISS and r²SCAN"}, "the_electron's_capture_is": {"inverted": "HSE06 and DD-r²SCAN", "not inverted": "HISS and r²SCAN"}, "the_hole's_capture_is": {"not inverted": "HSE06, DD-r²SCAN, HISS and r²SCAN"}, "range_of_λ_among_the_hybrids_as_percent_of_its_mean": 19}, "atoms_in_HSE06": {"orbital_that_takes_the_carrier": "By Löwdin's projections at x = 0.7 and one k-point, which can make like atoms differ, it has 39% on O1 (mostly p), 17% on O2 (mostly p) and 6% on O13 (mostly p), and 7% on the half of the atoms that is furthest from the defect.", "bonds_and_near_distances_that_change_most_Å_from_0_to_-1": ["O2–O1 1.443 → 2.909", "Hf2–O1 3.437 → 2.205", "O1–Zr1 2.544 → 3.742", "O2–Zr1 2.147 → 1.974", "Hf1–O1 2.249 → 2.097", "Hf3–O2 2.158 → 2.006"], "columns": "atom | place at x = 0, in Å from the defect's middle | move to x = 1, in Å | moments at x = 0 and 1, in μB | Bader charges likewise", "nearest_atoms": ["Ca1 | -0.47 -1.49 -0.64 | -0.03 0.04 0.06 | 0.00 0.01 | 1.59 1.59", "Zr1 | -0.90 0.89 1.96 | 0.02 -0.10 0.05 | 0.00 0.00 | 2.73 2.71", "O1 | 0.63 0.42 -0.02 | 0.16 -0.15 -1.28 | 0.00 0.78 | -0.73 -0.83", "O2 | 0.58 -0.44 1.14 | -0.23 -0.21 0.28 | 0.00 0.01 | -0.76 -1.33", "O3 | 0.82 1.98 2.32 | 0.02 -0.04 0.01 | 0.00 0.00 | -1.35 -1.35", "O4 | -1.53 2.37 0.58 | 0.03 -0.06 0.01 | 0.00 0.00 | -1.40 -1.41", "Hf1 | 2.52 1.28 -0.90 | 0.08 0.04 -0.13 | 0.00 0.00 | 2.76 2.75", "O5 | -0.07 0.07 3.78 | -0.08 0.12 0.19 | 0.00 0.00 | -1.36 -1.35", "O6 | -2.08 -0.15 0.48 | -0.05 0.00 -0.01 | 0.00 0.00 | -1.40 -1.40", "O7 | -1.95 2.37 3.20 | -0.03 0.02 0.03 | 0.00 0.00 | -1.40 -1.41", "O8 | 1.49 -2.42 -0.29 | -0.03 0.03 -0.01 | 0.00 0.02 | -1.36 -1.35", "O9 | -1.20 -2.93 -2.13 | 0.01 0.01 0.01 | 0.00 0.00 | -1.40 -1.40", "O10 | -2.44 -0.29 3.03 | -0.01 -0.03 0.01 | 0.00 0.00 | -1.40 -1.40", "O11 | -1.63 -2.97 0.66 | -0.02 -0.03 0.00 | 0.00 0.00 | -1.40 -1.40", "Hf2 | -0.10 0.89 -3.34 | 0.06 -0.03 0.09 | 0.00 0.01 | 2.73 2.76", "O12 | 1.65 1.78 -2.76 | 0.10 0.15 -0.17 | 0.00 0.01 | -1.38 -1.37", "O13 | 1.35 2.88 -0.36 | -0.08 -0.19 0.04 | 0.00 0.07 | -1.35 -1.33", "Hf3 | 2.16 -1.84 1.55 | -0.16 0.08 0.01 | 0.00 0.00 | 2.75 2.76"]}, "curves_in_HSE06": {"columns": "x | Q in u½Å | the cell's energy in eV above its own minimum, of Ca_Hf–Zr_Hf(0) | of Ca_Hf–Zr_Hf(-1). Brackets mark a point that the curve leaves out, as one charge's electrons are changing their state there or before it, and a dash one that wasn't obtained.", "points": ["-0.25 | -1.87 | 2.636 | –", "-0.20 | -1.45 | 1.436 | (5.590)", "-0.14 | -1.02 | 0.630 | (4.788)", "-0.09 | -0.64 | 0.224 | (4.349)", "0.00 | 0.00 | 0.000 | (3.856)", "0.10 | 0.73 | 0.207 | (3.030)", "0.20 | 1.47 | 0.677 | (2.128)", "0.30 | 2.20 | 1.238 | (1.495)", "0.40 | 2.94 | 1.773 | (1.099)", "0.50 | 3.67 | 2.202 | (0.855)", "0.60 | 4.41 | 2.415 | (0.701)", "0.70 | 5.14 | 2.451 | 0.591", "0.80 | 5.88 | 2.395 | 0.274", "0.90 | 6.61 | (2.306) | 0.073", "1.00 | 7.35 | (2.239) | 0.000", "1.14 | 8.38 | (2.361) | 0.177", "1.25 | 9.21 | (2.756) | 0.639", "1.36 | 10.00 | (3.502) | 1.441", "1.47 | 10.76 | (4.691) | 2.647"]}, "host_crystal": {"primitive_cell_Å": ["5.1136 0.0000 -0.0068", "0.0000 5.1816 0.0000", "-0.8647 0.0000 5.2237"], "supercell_matrix": [[-1, 2, -1], [1, 2, 1], [2, -1, -1]], "nearest_image_Å": 12.4, "means_over_directions_in_r²SCAN": {"optical_permittivity": 4.55, "static_permittivity": 17.6, "mean_longitudinal_optical_phonon_meV": 83}, "masses_of_one_band_and_valley_in_HSE06": {"electron": {"density_of_states": 1.6, "harmonic_mean": 1.3}, "hole": {"density_of_states": 3.1, "harmonic_mean": 2.7}}}, "notes_on_the_results": {"notes_with_values_in_HSE06_unless_they_name_another_method": ["Ca_Hf–Zr_Hf(-1) is never the lowest charge (a negative U), by at least 0.33 eV: 0 and -2 are equal at 1.23 eV from the valence band's edge.", "In HSE06, DD-r²SCAN, HISS and r²SCAN the carrier changes its orbital on the defect between the minima. The curves keep to one orbital, so barriers beyond that change are less sure.", "In HSE06, DD-r²SCAN and HISS a curve has a hump between the minima, so the straight line is a poor path, and its barriers, phonon energies and cross-sections may be far off.", "In r²SCAN an atom moves by over 0.6 Å, so one straight vibration describes the change only roughly."]}, "run_times": ["HSE06 relaxation and search for lower electronic states in our DFT code, 3 runs (144 atoms): 35 to 86 s each on one H100.", "HSE06 in our DFT code: both charges' relaxations, the points of both curves, and the searches for lower electronic states (144 atoms): 416 s on one H100.", "HSE06 relaxation of the perfect supercell, and band edges in the primitive cell, in our DFT code (144 atoms): 19 s on one H200.", "HSE06 electron–phonon couplings with the band edges in our DFT code (144 atoms): 90 s on one H100.", "DD-r²SCAN in our DFT code: both charges' relaxations, the points of both curves, and the searches for lower electronic states (144 atoms): 508 s on one H100.", "DD-r²SCAN relaxation of the perfect supercell, and band edges in the primitive cell, in our DFT code (144 atoms): 17 s on one H200.", "HISS in our DFT code: both charges' relaxations, the points of both curves, and the searches for lower electronic states (144 atoms): 494 s on one H100.", "HISS relaxation of the perfect supercell, and band edges in the primitive cell, in our DFT code (144 atoms): 49 s on one H200.", "r²SCAN in our DFT code: both charges' relaxations, the points of both curves, and the searches for lower electronic states (144 atoms): 1,853 s on 32 vCPUs (Intel Xeon 6975P-C).", "r²SCAN relaxation of the perfect supercell, and band edges in the primitive cell, in our DFT code (144 atoms): 20 s on 32 vCPUs (AMD EPYC)."]}